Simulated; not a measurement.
{"formula": "BiAsN", "space_group": "Cm", "property": "large polarons", "method": {"name": "r²SCAN+rVV10, by Fröhlich's model and Feynman's solution of it, from the band masses, the Born charges and the vibrations at Γ, with the response to a field in r²SCAN", "program": "dft", "known_error": "In our tests on six simple semiconductors and halides, the electrons' coupling lay within 20% of the value that follows from measurements in five (listed by Devreese, arXiv:cond-mat/0004497) and was half of it in CuCl (whose measured phonon we took from memory), and holes, edges of d or f bands and compounds of Pb, Bi or Po weren't tested."}, "notes": ["Spin–orbit coupling is left out. Where an edge is made of the levels of Bi or As, other than s levels, it can change that carrier's mass severalfold, and the other values change with the mass.", "Masses are in electron masses, at the polar phonons' energy from each band edge, and α is the Fröhlich coupling. The model leaves out short-range forces, which can trap a carrier whatever its α.", "Here k is in the reciprocal vectors of the cell that is given.", "The remaining notes are on the crystal's structure and ground state.", "The ground state's two gaps alone don't show whether spin–orbit coupling has inverted the bands.", "Without spin–orbit coupling, the gap in r²SCAN+rVV10 of a compound of Pb, Bi or Po can be far wider than the real one, as it is in PbTe and Bi₂Te₃."], "caution": "Some of these results are doubtful; see the notes after them.", "values": {"electron_frohlich_coupling": null, "electron_polaron_binding_meV": null, "electron_polaron_mass_m_e": null, "hole_frohlich_coupling": null, "hole_polaron_binding_meV": null, "hole_polaron_mass_m_e": null, "mean_longitudinal_polar_phonon_meV": null}, "structure": {"cell": {"a": 6.876, "b": 3.976, "c": 13.144, "beta": 103.86}, "sites": [["Bi", "2a", 0, 0, 0], ["Bi", "2a", 0.1296, 0, 0.5558], ["As", "2a", 0.2786, 0, 0.8801], ["As", "2a", 0.5181, 0, 0.676], ["N", "2a", 0.4049, 0, 0.3014], ["N", "2a", 0.5116, 0, 0.2515]], "relaxed_in": "r²SCAN+rVV10", "starting_structure": "a calculated one from the Alexandria database"}, "ground_state": {"method": "r²SCAN+rVV10", "program": "dft", "energy_above_hull_meV_per_atom": 101, "magnetic_order": "none"}, "notes_on_the_results": {"notes": ["A polar vibration is so soft that the coupling depends on small errors in the forces. The lowest polar one lies at 20 cm⁻¹, and its kinetic energy is 95% N. Adding (2.5 meV)² to the square of each vibration's energy changes the coupling by more than our limit of 8%.", "ε∞ is 10.05 and ε₀ is 10.4, and 1/ε∞ − 1/ε₀, as a mean over directions, is 0.00363. The longitudinal polar modes that screen most lie between 5 and 22 meV. One mean stands for them only roughly. Of all this, only ε∞ counts as a value.", "Electrons, at a point near k = (0.69, 0, −0.45): the conductivity mass is 0.29, and α uses ⟨√m⟩² = 0.38. Summed over the polar modes, α is 0.07, and with a mean phonon of 15 meV the length √(ħ/2mω) is 26.0 Å. The polaron is bound by 1.1 meV, and its mass is 0.30. With the band's anisotropy, the coupling is taken to add to the polaron's mass as α = 0.10 would in a round band. By direction and band, the masses run from about 0.14 to 2.1 or more, so one mass stands for them only roughly. None of these numbers for the electrons counts as a value, since they rest on that soft vibration, and since in r²SCAN+rVV10 another valley at a point near k = (0.34, 0.34, −0.08), or a flat stretch of the band, lies within 0.05 eV of their edge, and the model leaves that out.", "Holes, at a point near k = (0.18, 0.06, −0.15): the conductivity mass is 0.50, and α uses ⟨√m⟩² = 0.63. Summed over the polar modes, α is 0.10, and with a mean phonon of 15 meV the length √(ħ/2mω) is 20.1 Å. The polaron is bound by 1.4 meV, and its mass is 0.51. With the band's anisotropy, the coupling is taken to add to the polaron's mass as α = 0.12 would in a round band. By direction and band, the masses run from about 0.25 to 2.7 or more, so one mass stands for them only roughly. None of these numbers for the holes counts as a value, since they rest on that soft vibration, and since in r²SCAN+rVV10 another valley at a point near k = (0.01, 0.12, −0.01), or a flat stretch of the band, lies within 0.05 eV of their edge, and the model leaves that out.", "The lowest vibration at Γ, at 20 cm⁻¹, is too near zero to tell whether the crystal would distort.", "With so narrow a calculated gap, ε∞ and a light band's mass can be far off, and the polarons' values with them.", "The remaining notes are on the crystal's structure and ground state.", "The crystal's relaxation moved far from the starting structure."]}, "run_times": {"this_property": ["r²SCAN+rVV10 finite-difference Γ-point phonons with their ground state (6 atoms, 128 k-points): 95 s on 16 vCPUs (Intel Xeon).", "r²SCAN DFPT permittivity and Born charges with their ground state (6 atoms, 128 k-points, 1,024-point k-mesh for the density and further k-points of its own for the field's response): 4.7 min on 16 vCPUs (Intel Xeon).", "r²SCAN+rVV10 single point with band energies, 2 runs (6 atoms, 128 k-points): 7 s (bands at 393 k-points) and 14 s (bands at 197 k-points) on 16 vCPUs.", "r²SCAN+rVV10 single point with band energies, 6 runs (6 atoms, 128 k-points): from 18 s (bands at 1 k-point) to 22 s (bands at 15 k-points) on 4 vCPUs (Intel Xeon), summing to 2.0 min.", "Together these used 1.9 vCPU-hours."]}}